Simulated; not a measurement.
{"formula": "CaHPO4", "space_group": "P1", "property": "elastic stiffness", "method": {"name": "r²SCAN, from the stresses under strains of about 1% with the atoms relaxed, at 0 K", "program": "dft", "known_error": "In our tests of r²SCAN on semiconductors and insulators without moments, the bulk modulus was typically 6% from the measured one (167 crystals), and the shear modulus 4%, mostly too high (57)."}, "notes": ["The constants are the independent ones, in Voigt's notation, with x along a and y in the plane of a and b.", "The first three moduli are a polycrystal's, as Hill's means of Reuss's and Voigt's bounds, and they give the sound speeds and the Debye temperature. The hydrostatic bulk modulus is a single crystal's, in the limit of zero pressure. The minimum conductivity is Cahill's estimate of what vibrations alone would carry in the same solid fully disordered, at high temperature, and isn't the crystal's.", "An elastically stable crystal can still have unstable vibrations.", "The remaining notes are on the crystal's structure and ground state.", "The gap in r²SCAN is typically 20 to 30% too narrow, by our tests."], "caution": "The crystal's structure or ground state is in some doubt; see the notes after the results.", "values": {"bulk_modulus_GPa": 79.9, "shear_modulus_GPa": 42.7, "young_modulus_GPa": 109, "poisson_ratio": 0.27, "elastically_stable": true, "elastic_constants_GPa": {"C11": 155, "C12": 50.3, "C13": 32.3, "C22": 157, "C23": 49.5, "C33": 147, "C44": 37.5, "C55": 28.5, "C66": 46.8, "C14": -0.3, "C15": -1.5, "C16": -4.4, "C24": -8.3, "C25": 2.9, "C26": -7.3, "C34": -1.5, "C35": -1.4, "C36": 0.3, "C45": -1.7, "C46": 2.9, "C56": -1.1}, "density_g_per_cm3": 2.92, "hydrostatic_bulk_modulus_GPa": 79.4, "bulk_modulus_bounds_GPa": [79.4, 80.3], "shear_modulus_bounds_GPa": [41.1, 44.3], "universal_anisotropy_index": 0.41, "bulk_over_shear_modulus": 1.87, "young_moduli_along_x_y_z_GPa": [136, 127, 129], "linear_compressibilities_along_x_y_z_per_TPa": [4.35, 3.61, 4.63], "longitudinal_sound_speed_km_per_s": 6.84, "transverse_sound_speed_km_per_s": 3.82, "mean_sound_speed_km_per_s": 4.26, "debye_temperature_K": 569, "minimum_lattice_thermal_conductivity_W_per_m_K": 1.6}, "measured": ["Measured on CaHPO4 (triclinic, P-1): density 2.92 g/cm³.", "Measured on CaHPO4 (P-1): density 2.9 g/cm³.", "Measured on CaHPO4 (monetite, P-1): density 2.93 g/cm³ (specific gravity of mineral)."], "structure": {"cell": {"a": 6.63, "b": 6.913, "c": 7.003, "alpha": 75.92, "beta": 83.64, "gamma": 88.43}, "sites": [["Ca", "1a", 0, 0, 0], ["Ca", "1a", 0.1229, 0.4108, 0.5453], ["Ca", "1a", 0.395, 0.8995, 0.6055], ["Ca", "1a", 0.7236, 0.5485, 0.939], ["H", "1a", 0.3056, 0.2559, 0.218], ["H", "1a", 0.5622, 0.7005, 0.2961], ["H", "1a", 0.6759, 0.2366, 0.8138], ["H", "1a", 0.8261, 0.1736, 0.3173], ["P", "1a", 0.1833, 0.5012, 0.986], ["P", "1a", 0.5034, 0.9983, 0.0608], ["P", "1a", 0.6124, 0.4059, 0.4768], ["P", "1a", 0.9389, 0.9171, 0.5476], ["O", "1a", 0.0389, 0.6697, 0.0111], ["O", "1a", 0.0494, 0.0586, 0.6408], ["O", "1a", 0.0682, 0.3559, 0.9012], ["O", "1a", 0.0823, 0.7486, 0.5205], ["O", "1a", 0.2293, 0.3877, 0.2053], ["O", "1a", 0.3497, 0.9857, 0.9214], ["O", "1a", 0.3826, 0.5702, 0.8622], ["O", "1a", 0.4075, 0.0442, 0.252], ["O", "1a", 0.444, 0.2551, 0.5583], ["O", "1a", 0.5018, 0.6173, 0.4319], ["O", "1a", 0.6444, 0.816, 0.1], ["O", "1a", 0.6621, 0.177, 0.9615], ["O", "1a", 0.7299, 0.3813, 0.2838], ["O", "1a", 0.7374, 0.8486, 0.6676], ["O", "1a", 0.7601, 0.4045, 0.6313], ["O", "1a", 0.8982, 0.0382, 0.3293]], "relaxed_in": "r²SCAN", "starting_structure": "a calculated one from the Materials Project"}, "ground_state": {"method": "r²SCAN", "program": "dft", "energy_above_hull_meV_per_atom": 0, "magnetic_order": "none"}, "notes_on_the_results": {"notes": ["The remaining notes are on the crystal's structure and ground state.", "Learned potentials relaxed some other structures of this formula and put them higher, and DFT didn't calculate them, so one may still be lower."]}, "run_times": {"this_property": ["r²SCAN relaxation in a fixed cell for the elastic constants, 5 runs (28 atoms, 72 k-points): from 1.8 min (7 steps) to 4.1 min (6 steps) on 4 vCPUs, summing to 12 min.", "r²SCAN relaxation in a fixed cell for the elastic constants, 8 runs (28 atoms, 72 k-points): from 4 s (4 steps) to 5 s (6 steps) on one H100 GPU, summing to 36 s.", "Together these used 49 vCPU-minutes and 36 s of an H100."]}}